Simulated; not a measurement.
{"title": "On α-cristobalite SiO₂(101) with 4.9 F per nm², CF₃COOH hands one CF₃COO to one Si atom, and leaves with one of the surface's halogen atoms", "sort": "barrier of a ligand exchange", "process": "A model of a step in thermal atomic layer etching. Materials and reagents are varied systematically, so this pair needn't be a known or workable etch.", "equation": "F* + CF₃COOH → CF₃COO* + HF", "notation": "A star marks what is bound to the surface. Each gas is the one written molecule, though some would condense or form dimers, as those of Al and Ga do strongly.", "surface": "α-cristobalite SiO₂(101) with 4.9 F per nm². The reacting atom is one of the top Si atoms, chosen for its bonds to F. It starts with 3 O and 1 F as neighbours, of which 1 F is terminal. Only paths that hand the ligand to that atom were searched.", "series": [{"series": "On fluorides and fluorinated surfaces, CF₃COOH hands one CF₃COO to a metal atom, and leaves with one of the surface's halogen atoms", "what_changes": "the surface", "here": "α-cristobalite SiO₂(101) with 4.9 F per nm²"}, {"series": "On α-cristobalite SiO₂(101) with 4.9 F per nm², HL hands one L to one Si atom, and leaves with one of the surface's halogen atoms", "what_changes": "the ligand L", "here": "CF₃COO"}], "method": {"slab": "The slab was cut from the bulk crystal, with two sheets of tetrahedra. Its lowest layers are held at the bulk's places, and their cut bonds are capped with H. Its top was annealed with the learned potential PET-MAD-S 1.6, and r²SCAN+rVV10 then chose among several forms. For this record DFT relaxed all but the 40 held atoms of the slab's 104 (Si₃₂H₈O₅₆F₈), in a periodic cell of 12.86 by 12.86 Å at 99° (1.63 nm²) that is 25 Å high.", "dft": "Plane-wave PAW DFT in our DFT code, with a cutoff of 570 eV (around which the plane waves fade out), the Γ point alone, Gaussian smearing of 0.02 eV and a dipole correction. Each gas is one molecule in a box, at the same cutoff. Structures were converged on r²SCAN+rVV10's own forces, to 0.03 eV/Å unless a doubt says otherwise, by our optimiser, in which a learned potential only chooses the next point. Each energy is then a single point with a search for lower electronic states, magnetic ones included. The values in HSE06-D3(BJ), rev-vdW-DF2, RPBE and ωB97M-V are such single points on r²SCAN+rVV10's structures, and not those methods' own minima or saddles. RPBE has no dispersion term, so can put a state that dispersion binds, as it does a large adsorbed molecule, far too high. VASP 6.6.1 repeated r²SCAN+rVV10's single points, with its own PAW datasets and a cutoff of 600 eV.", "search": "Paths were searched with the potential PET-MAD (PET-MAD-S 1.6, learned from r²SCAN without spin), with D3(BJ) added. From 2 choices of reacting atoms it relaxed 224 poses with the bonds half made, tried to climb from 32 of them to saddles, and drove the bonds from 20 other starts, and found 32 paths, repeats included. 3 of the lowest paths were then tried in DFT. The record gives one that runs downhill from the gas if there is one, and otherwise the lowest, preferring those without side reactions. Each saddle has a negative curvature in DFT, and was followed down on both sides. A lower path, or another reaction altogether, may exist. Any barrier between the gas and the path's start wasn't searched for in DFT. Where a path's products lie above its saddle, it was ranked mostly by their energy in the potential. The potential also searched for deeper bound states, from about 30 starts in which the ligand had already passed. By the potential, none was deep enough for its rise to the products to exceed the path's largest.", "clusters": "A value “on a cluster” is the slab's in ωB97M-V, plus the named method's less ωB97M-V's on C2H4F4O5Si, which is cut from each structure around the reacting atoms, with H on its 3 cut bonds. A gas is its own cluster. Those runs are our DFT code's, all-electron and scalar-relativistic, with the functionals in x2c-TZVPPall with added diffuse functions, and with no counterpoise correction. CCSD(T) is on restricted Hartree–Fock orbitals, with a frozen core and frozen natural orbitals, in x2c-TZVPPall, and MP2 adds the step to x2c-QZVPPall with diffuse functions, without extrapolating. Whatever the cluster leaves out, such as most of a molecule's binding by dispersion, stays the hybrid's. As a test of the cut, the change from r²SCAN+rVV10 to ωB97M-V in the barrier differs by 0.01 eV between cluster and slab, or 1% of that value.", "zero_point_terms": "They are harmonic, from the vibrations of 13 atoms at and around the reacting bonds, with all the others held.", "warnings": "The optimiser's points go through the program's interface for dynamics, which can warn of a trajectory's energy whenever the search jumps to an unrelated structure. A real change of electronic state at a given structure shows against its single point, and is then listed as a doubt."}, "known_errors": ["This sort missed our check against the temperatures at which chlorosilanes begin to exchange Cl for F on fluoride powders, which tests only an order. Over 14 cases, the path's highest point over the free reagent in r²SCAN+rVV10 put 16 of 22 like pairs (73%) in the measured order, where the mark was 75% and chance gives 50%. No other reagent or sort of surface was tested. Si(CH₃)₄, which doesn't react, lay above SiCl₄ on 5 of the 5 fluorides that have both values, where the mark was 5 of 6. No single step's measured barrier was found.", "A search with twice the effort and another seed led DFT to a highest saddle or a product over 0.1 eV lower in 8 of 28 repeated cases (by up to 1.19 eV), and to another sort of outcome in 3. On bare oxides alone, it found a lower one in 4 of 7. A finer k-mesh changed 14 cases' energies by 0.003 eV on average (0.4% of their mean size), and by at most 0.01.", "Molecules and crystals passed our check of the changes between like cases, against measured or tabulated enthalpies, which include the vibrations that these energies lack. r²SCAN+rVV10's mean errors, with their shares of the enthalpies' mean size, were 0.17 eV (5%) for 19 sublimations of halides, 0.10 eV (9%) for 13 gaseous dimers and adducts, 0.31 eV (33%) for 9 gas reactions that each exchange two to four F for Cl (half of it from InF₃ alone) and 0.33 eV (35%) for 4 reactions that form gaseous acetylacetonates. In the first two groups its values mostly lie above the enthalpies. On r²SCAN+rVV10's structures the four shares were 4, 8, 50 and 52% in HSE06-D3(BJ); 11, 10, 39 and 46% in rev-vdW-DF2; 43, 42, 41 and 53% in RPBE; 4, 5, 35 and 24% in ωB97M-V.", "Energies are electronic ones, extrapolated to no smearing, with no zero-point, thermal or entropy terms and no spin–orbit coupling. They hold for this slab and coverage, and the slab's size wasn't varied for this case."], "reacting_bonds": {"site_and_mechanism": "H goes to a terminal F of the same Si atom", "bonds_to_form": ["O112–Si82", "H105–F102"], "bonds_to_break": ["H105–O106"], "bonds_free_to_break_or_stay": ["F102–Si82"]}, "outcome": "One saddle was found on the path.", "values": [{"quantity": "barrier", "definition": "The energy of the saddle less that of the path's start.", "eV": {"r²SCAN+rVV10": 1.19, "CCSD(T) on a cluster": 1.39, "HSE06-D3(BJ)": 1.23, "rev-vdW-DF2": 1.18, "RPBE": 1.31, "ωB97M-V": 1.28, "r²SCAN+rVV10 in VASP": 1.2}, "agreement": "The slab's 4 methods with dispersion span 0.10 eV, or 8% of r²SCAN+rVV10's value.", "zero_point_term_to_add_eV": {"r²SCAN+rVV10": -0.07}}, {"quantity": "saddle's energy from the gas", "definition": "The energy of the saddle less that of the reactants apart. It's negative where the saddle lies below the gas's level.", "eV": {"r²SCAN+rVV10": 0.66, "CCSD(T) on a cluster": 0.89, "HSE06-D3(BJ)": 0.8, "rev-vdW-DF2": 0.78, "RPBE": 1.49, "ωB97M-V": 0.77, "r²SCAN+rVV10 in VASP": 0.66}, "agreement": "The slab's 4 methods with dispersion agree on the sign, and span 0.14 eV, or 21% of r²SCAN+rVV10's value. RPBE, without dispersion, has the same sign as r²SCAN+rVV10.", "zero_point_term_to_add_eV": {"r²SCAN+rVV10": -0.04}}, {"quantity": "reverse barrier", "definition": "The energy of the saddle less that of the path's end.", "eV": {"r²SCAN+rVV10": 0.06, "CCSD(T) on a cluster": 0.18, "HSE06-D3(BJ)": 0.09, "rev-vdW-DF2": 0.03, "RPBE": 0.05, "ωB97M-V": 0.12, "r²SCAN+rVV10 in VASP": 0.07}, "agreement": "The slab's 4 methods with dispersion span 0.09 eV.", "zero_point_term_to_add_eV": {"r²SCAN+rVV10": -0.04}}, {"quantity": "largest rise", "definition": "Each method's own largest rise from one state to a later one, between the reactants and the products, among the states that it calculated. In r²SCAN+rVV10 it's from the path's start to the saddle.", "eV": {"r²SCAN+rVV10": 1.19, "CCSD(T) on a cluster": 1.39, "HSE06-D3(BJ)": 1.23, "rev-vdW-DF2": 1.18, "RPBE": 1.49, "ωB97M-V": 1.28, "r²SCAN+rVV10 in VASP": 1.2}, "agreement": "The slab's 4 methods with dispersion span 0.10 eV, or 8% of r²SCAN+rVV10's value.", "zero_point_term_to_add_eV": {"r²SCAN+rVV10": -0.07}}, {"quantity": "adsorption energy", "definition": "The energy of the path's start less that of the reactants apart. It's negative where the gas binds, before it reacts. Only places near the reacting sites were searched.", "eV": {"r²SCAN+rVV10": -0.53, "CCSD(T) on a cluster": -0.5, "HSE06-D3(BJ)": -0.43, "rev-vdW-DF2": -0.4, "RPBE": 0.18, "ωB97M-V": -0.51, "r²SCAN+rVV10 in VASP": -0.54}, "agreement": "The slab's 4 methods with dispersion agree on the sign, and span 0.13 eV, or 25% of r²SCAN+rVV10's value. RPBE, without dispersion, has the opposite sign to r²SCAN+rVV10.", "zero_point_term_to_add_eV": {"r²SCAN+rVV10": 0.03}}, {"quantity": "reaction energy", "definition": "The energy of the products apart less that of the reactants apart. It's negative where the step releases energy. The surface after was relaxed from this path's end, and may not be in its lowest form.", "eV": {"r²SCAN+rVV10": 0.56, "CCSD(T) on a cluster": 0.51, "HSE06-D3(BJ)": 0.55, "rev-vdW-DF2": 0.6, "RPBE": 1.0, "ωB97M-V": 0.51, "r²SCAN+rVV10 in VASP": 0.55}, "agreement": "The slab's 4 methods with dispersion agree on the sign, and span 0.09 eV, or 16% of r²SCAN+rVV10's value. RPBE, without dispersion, has the same sign as r²SCAN+rVV10.", "zero_point_term_to_add_eV": {"r²SCAN+rVV10": -0.09}}, {"quantity": "reaction energy before anything leaves", "definition": "The energy of the path's end less that of the reactants apart.", "eV": {"r²SCAN+rVV10": 0.6, "CCSD(T) on a cluster": 0.71, "HSE06-D3(BJ)": 0.7, "rev-vdW-DF2": 0.76, "RPBE": 1.44, "ωB97M-V": 0.64, "r²SCAN+rVV10 in VASP": 0.59}, "agreement": "The slab's 4 methods with dispersion agree on the sign, and span 0.16 eV, or 27% of r²SCAN+rVV10's value. RPBE, without dispersion, has the same sign as r²SCAN+rVV10.", "zero_point_term_to_add_eV": {"r²SCAN+rVV10": 0.0}}, {"quantity": "desorption energy of what leaves", "definition": "The energy of the products apart less that of the path's end. It includes the surface's relaxation afterwards, and no barrier to it was searched for.", "eV": {"r²SCAN+rVV10": -0.04, "CCSD(T) on a cluster": -0.21, "HSE06-D3(BJ)": -0.16, "rev-vdW-DF2": -0.15, "RPBE": -0.44, "ωB97M-V": -0.13, "r²SCAN+rVV10 in VASP": -0.04}, "agreement": "The slab's 4 methods with dispersion agree on the sign, and span 0.12 eV. RPBE, without dispersion, has the same sign as r²SCAN+rVV10.", "zero_point_term_to_add_eV": {"r²SCAN+rVV10": -0.09}}], "rate_constants": {"about": "log₁₀ of rates in s⁻¹ over one saddle at one site, by harmonic transition-state theory. Each takes its method's energies, and r²SCAN+rVV10's quantum vibrations of the atoms that the zero-point terms cover, with those under 50 cm⁻¹ raised to that. The spread is that of the methods with dispersion. It isn't the whole error, since tunnelling, other paths, anharmonic motion and the other atoms' entropy are left out. None is given where a barrier is too low for the theory, or from a molecule that the method binds by under 3kT. They haven't been checked against measurements, and aren't rates of growth or etching.", "tables": [{"of": "From the gas over the saddle. It's for a free site and an ideal gas at 1 Torr, and holds while adsorbed molecules mostly desorb again. None is given where they would mostly fill the site.", "rates": [{"celsius": 150, "log10_per_second": {"r²SCAN+rVV10": -7.9, "CCSD(T) on a cluster": -10.6, "HSE06-D3(BJ)": -9.5, "rev-vdW-DF2": -9.4, "RPBE": -17.8, "ωB97M-V": -9.2}, "spread_in_decades": 2.7}, {"celsius": 250, "log10_per_second": {"r²SCAN+rVV10": -6.4, "CCSD(T) on a cluster": -8.6, "HSE06-D3(BJ)": -7.7, "rev-vdW-DF2": -7.6, "RPBE": -14.4, "ωB97M-V": -7.4}, "spread_in_decades": 2.2}, {"celsius": 350, "log10_per_second": {"r²SCAN+rVV10": -5.4, "CCSD(T) on a cluster": -7.2, "HSE06-D3(BJ)": -6.5, "rev-vdW-DF2": -6.4, "RPBE": -12.1, "ωB97M-V": -6.2}, "spread_in_decades": 1.8}]}, {"of": "From the path's start over the saddle. The molecule can desorb instead, so this doesn't rank gases by how readily they react.", "rates": [{"celsius": 150, "log10_per_second": {"r²SCAN+rVV10": -1.6, "CCSD(T) on a cluster": -4.0, "HSE06-D3(BJ)": -2.1, "rev-vdW-DF2": -1.5, "RPBE": null, "ωB97M-V": -2.7}, "spread_in_decades": 2.5}, {"celsius": 250, "log10_per_second": {"r²SCAN+rVV10": 0.9, "CCSD(T) on a cluster": -1.0, "HSE06-D3(BJ)": 0.5, "rev-vdW-DF2": 1.0, "RPBE": null, "ωB97M-V": 0.0}, "spread_in_decades": 2.0}, {"celsius": 350, "log10_per_second": {"r²SCAN+rVV10": 2.6, "CCSD(T) on a cluster": 1.0, "HSE06-D3(BJ)": 2.3, "rev-vdW-DF2": 2.7, "RPBE": null, "ωB97M-V": 1.9}, "spread_in_decades": 1.7}]}]}, "states": {"about": "All of these are r²SCAN+rVV10's, unless a key names another method. An atom's number is its place in the cell, and a bonded neighbour is any atom within about 1.3 times the sum of the covalent radii, which at a saddle can be a mere contact. Energies count from the surface before the step, with any arriving gas far away. An imaginary wavenumber is from DFT's curvature along a direction that the optimiser's model gave, so its size is a lower limit. Stiff vibrations are the harmonic ones above 1300 cm⁻¹, of the atoms around the reacting bonds alone. A slab's gap and edges are those of the whole thin slab at its k-points, surface states and underside included, so they aren't the material's own. Where a molecule has no bound empty level, its LUMO is a state of its box. The dipole is the whole cell's, and is positive where its positive end is on top.", "in_order": [{"state": "the surface before the step", "is": "a minimum", "lengths_Å": {"F102–Si82": 1.57}, "bonded_neighbours_Å": {"Si82": "F102 1.57, O86 1.61, O80 1.61, O58 1.62", "F102": "Si82 1.57"}, "bader_charges_e": {"Si82": 3.37, "F102": -0.86}, "gap_eV": {"r²SCAN+rVV10": 7.07, "HSE06-D3(BJ)": 8.23}, "band_edges_from_the_vacuum_eV": {"r²SCAN+rVV10": {"highest_filled": -9.39, "lowest_empty": -2.32}, "HSE06-D3(BJ)": {"highest_filled": -10.29, "lowest_empty": -2.06}}, "dipole_e_Å": -1.07}, {"state": "the arriving gas", "is": "a molecule of C₂HO₂F₃", "lengths_Å": {"H105–O106": 0.97}, "stiff_vibrations_per_cm": [1405, 1850, 3724], "bonded_neighbours_Å": {"H105": "O106 0.97", "O106": "H105 0.97, C107 1.34", "O112": "C107 1.19"}, "bader_charges_e": {"H105": 0.61, "O106": -1.14, "O112": -1.18}, "homo_lumo_gap_eV": {"r²SCAN+rVV10": 5.75, "HSE06-D3(BJ)": 7.22}}, {"state": "the path's start", "is": "a minimum", "energy_eV": -0.53, "lengths_Å": {"O112–Si82": 3.12, "H105–F102": 2.04, "H105–O106": 0.97, "F102–Si82": 1.58}, "stiff_vibrations_per_cm": [1433, 1822, 3637], "bonded_neighbours_Å": {"Si82": "F102 1.58, O86 1.60, O80 1.61, O58 1.62", "F102": "Si82 1.58", "H105": "O106 0.97", "O106": "H105 0.97, C107 1.32", "O112": "C107 1.20"}, "bader_charges_e": {"Si82": 3.37, "F102": -0.86, "H105": 0.64, "O106": -1.15, "O112": -1.2, "sum over the atoms from the gas": 0.0}, "gap_eV": {"r²SCAN+rVV10": 5.77, "HSE06-D3(BJ)": 7.25}, "dipole_e_Å": -0.97}, {"state": "the saddle", "is": "a saddle", "energy_eV": 0.66, "lengths_Å": {"O112–Si82": 1.75, "H105–F102": 1.1, "H105–O106": 1.24, "F102–Si82": 2.04}, "angles_deg": {"F102–Si82–O112": 80, "O106–H105–F102": 159, "Si82–F102–H105": 112}, "imaginary_wavenumber_per_cm": 144, "stiff_vibrations_per_cm": [1471, 1620, 1846], "bonded_neighbours_Å": {"Si82": "O58 1.62, O80 1.62, O86 1.64, O112 1.75, F102 2.04", "F102": "H105 1.10, Si82 2.04", "H105": "F102 1.10, O106 1.24", "O106": "C107 1.23, H105 1.24", "O112": "C107 1.28, Si82 1.75"}, "bader_charges_e": {"Si82": 3.36, "F102": -0.8, "H105": 0.7, "O106": -1.17, "O112": -1.38}, "gap_eV": {"r²SCAN+rVV10": 5.25, "HSE06-D3(BJ)": 6.62}, "dipole_e_Å": -0.68}, {"state": "the path's end", "is": "a minimum", "energy_eV": 0.6, "lengths_Å": {"O112–Si82": 1.67, "H105–F102": 0.97, "H105–O106": 1.51, "F102–Si82": 2.6}, "stiff_vibrations_per_cm": [1406, 1759, 3041], "bonded_neighbours_Å": {"Si82": "O86 1.61, O58 1.61, O80 1.61, O112 1.67", "F102": "H105 0.97", "H105": "F102 0.97", "O106": "C107 1.21", "O112": "C107 1.31, Si82 1.67"}, "bader_charges_e": {"Si82": 3.36, "F102": -0.78, "H105": 0.73, "O106": -1.17, "O112": -1.41}, "gap_eV": {"r²SCAN+rVV10": 5.77, "HSE06-D3(BJ)": 7.22}, "dipole_e_Å": -0.89}, {"state": "the surface after the step", "is": "a minimum", "lengths_Å": {"O112–Si82": 1.66}, "stiff_vibrations_per_cm": [1363, 1834], "bonded_neighbours_Å": {"Si82": "O86 1.60, O80 1.61, O58 1.61, O112 1.66", "O106": "C107 1.19", "O112": "C107 1.33, Si82 1.66"}, "bader_charges_e": {"Si82": 3.35, "O106": -1.18, "O112": -1.41}, "gap_eV": {"r²SCAN+rVV10": 5.65, "HSE06-D3(BJ)": 7.13}, "band_edges_from_the_vacuum_eV": {"r²SCAN+rVV10": {"highest_filled": -8.49, "lowest_empty": -2.84}, "HSE06-D3(BJ)": {"highest_filled": -9.47, "lowest_empty": -2.34}}, "dipole_e_Å": -1.06}, {"state": "the leaving gas", "is": "a molecule of HF", "lengths_Å": {"H105–F102": 0.92}, "stiff_vibrations_per_cm": [4093], "bonded_neighbours_Å": {"F102": "H105 0.92", "H105": "F102 0.92"}, "bader_charges_e": {"F102": -0.72, "H105": 0.72}, "homo_lumo_gap_eV": {"r²SCAN+rVV10": 9.74, "HSE06-D3(BJ)": 10.74}}]}, "structures": {"about": "Positions in Å of the reacting groups and the atoms that hold them, with the vacuum along +z. The minima and saddles are r²SCAN+rVV10's. The slab is periodic in its plane, so two bonded atoms may be printed a cell apart.", "the path's start": "O58 3.64 1.42 11.83; O80 2.24 3.56 12.35; Si82 3.53 2.71 12.80; O86 4.90 3.54 12.79; F102 3.27 2.23 14.29; H105 2.52 3.57 15.64; O106 2.23 4.39 16.08; C107 2.71 5.42 15.41; C108 2.30 6.75 16.08; F109 2.96 6.88 17.24; F110 0.99 6.78 16.34; F111 2.60 7.78 15.30; O112 3.39 5.38 14.42", "the saddle": "O58 3.84 1.66 11.76; O80 2.19 3.65 12.45; Si82 3.46 2.75 12.89; O86 4.73 3.79 12.82; F102 2.10 1.32 13.37; H105 2.00 1.19 14.46; O106 2.28 1.29 15.67; C107 3.25 2.04 15.64; C108 3.99 2.38 16.95; F109 5.25 1.95 16.86; F110 3.40 1.81 17.98; F111 4.00 3.71 17.12; O112 3.77 2.61 14.61", "the path's end": "O58 3.81 1.59 11.89; O80 2.25 3.60 12.46; Si82 3.60 2.83 12.89; O86 4.87 3.81 12.81; F102 1.86 1.04 13.62; H105 1.63 1.42 14.49; O106 1.87 2.19 15.77; C107 3.01 2.57 15.63; C108 3.82 3.12 16.83; F109 4.94 2.40 16.98; F110 3.12 3.06 17.94; F111 4.16 4.39 16.58; O112 3.72 2.58 14.54"}, "run_times": ["search for a molecule's low forms with the learned potential OrbMol-v2, 2 runs (2 to 8 atoms): 16 to 22 s each on 8 vCPUs (AMD EPYC).", "search for the step's paths with the learned potential PET-MAD and D3(BJ) (112 atoms): 2,492 s on 16 vCPUs (AMD EPYC).", "r²SCAN+rVV10 relaxation in our DFT code, with the learned potential PET-MAD choosing the steps, 9 runs (104 to 112 atoms): 36 to 197 s each on 16 vCPUs (AMD EPYC, Intel Xeon).", "r²SCAN+rVV10 single point in our DFT code, with a search for lower electronic states, 12 runs (104 to 112 atoms): 45 to 229 s each on 16 vCPUs (AMD EPYC, AMD EPYC 9755, Intel Xeon, Intel Xeon 6975P-C).", "r²SCAN+rVV10 relaxation of a molecule in our DFT code, with the learned potential PET-MAD choosing the steps, 3 runs (2 to 8 atoms): 15 to 24 s each on 8 vCPUs (AMD EPYC).", "r²SCAN+rVV10 single point of a molecule in our DFT code, with a search for lower electronic states, 5 runs (2 to 8 atoms): 14 to 38 s each on 8 vCPUs (AMD EPYC, AMD EPYC 9755).", "r²SCAN+rVV10 search for saddles and their ends in our DFT code, with the learned potential PET-MAD choosing the steps (112 atoms): 533 s on 16 vCPUs (AMD EPYC).", "rev-vdW-DF2 single point of a molecule in our DFT code, with a search for lower electronic states, 4 runs (2 to 8 atoms): 14 to 27 s each on 8 vCPUs (AMD EPYC, Intel Xeon).", "RPBE single point of a molecule in our DFT code, with a search for lower electronic states, 4 runs (2 to 8 atoms): 8 to 14 s each on 8 vCPUs (AMD EPYC).", "HSE06-D3(BJ) single point of a molecule in our DFT code, with a search for lower electronic states, 3 runs (2 to 8 atoms): 13 to 32 s each on 8 vCPUs (AMD EPYC, Intel Xeon).", "ωB97M-V single point of a molecule in our DFT code, with a search for lower electronic states, 3 runs (2 to 8 atoms): 36 to 66 s each on 8 vCPUs (AMD EPYC).", "rev-vdW-DF2 single point in our DFT code, with a search for lower electronic states, 3 runs (104 to 110 atoms): 32 to 51 s each on 16 vCPUs (AMD EPYC, Intel Xeon).", "RPBE single point in our DFT code, with a search for lower electronic states, 3 runs (104 to 110 atoms): 19 to 59 s each on 16 vCPUs (AMD EPYC, Intel Xeon).", "HSE06-D3(BJ) single point in our DFT code, with a search for lower electronic states (104 atoms): 16 s on one H200.", "ωB97M-V single point in our DFT code, with a search for lower electronic states (104 atoms): 29 s on one H200.", "rev-vdW-DF2 single points on 4 structures in our DFT code, with a search for lower electronic states (112 atoms): 173 s on 16 vCPUs (AMD EPYC).", "RPBE single points on 4 structures in our DFT code, with a search for lower electronic states (112 atoms): 109 s on 16 vCPUs (AMD EPYC).", "HSE06-D3(BJ) single points on 4 structures in our DFT code, with a search for lower electronic states (112 atoms): 55 s on one H100.", "ωB97M-V single points on 4 structures in our DFT code, with a search for lower electronic states (112 atoms): 136 s on one H100.", "r²SCAN+rVV10 force constants by finite differences in our DFT code, 5 runs (104 to 112 atoms): 197 to 1,493 s each on 16 vCPUs (AMD EPYC, AMD EPYC 9755, Intel Xeon, Intel Xeon 6975P-C).", "r²SCAN+rVV10 force constants by finite differences in our DFT code, 2 runs (2 to 8 atoms): 41 to 210 s each on 8 vCPUs (AMD EPYC).", "search for bound states with the learned potential PET-MAD and D3(BJ) (112 atoms): 289 s on 16 vCPUs (AMD EPYC).", "HSE06-D3(BJ) single point in our DFT code, with a search for lower electronic states (104 atoms): 127 s on 16 vCPUs (AMD EPYC).", "ωB97M-V single point in our DFT code, with a search for lower electronic states (104 atoms): 360 s on 16 vCPUs (AMD EPYC).", "search for low forms with the learned potential PET-MAD and D3(BJ) (110 atoms): 1,632 s on 16 vCPUs (AMD EPYC).", "HSE06-D3(BJ) single point in our DFT code, with a search for lower electronic states (110 atoms): 16 s on one H100.", "ωB97M-V single point in our DFT code, with a search for lower electronic states (110 atoms): 38 s on one H100.", "r²SCAN+rVV10 relaxation of a molecule in our DFT code, with the learned potential OrbMol-v2 choosing the steps, 2 runs (2 to 8 atoms): 12 to 20 s each on 16 vCPUs (AMD EPYC).", "HSE06-D3(BJ) single point of a molecule in our DFT code, with a search for lower electronic states (8 atoms): 15 s on one H200.", "ωB97M-V single point of a molecule in our DFT code, with a search for lower electronic states (8 atoms): 19 s on one H200.", "single points of a molecule or a capped cluster in HSE06-D3(BJ), ωB97M-V, r²SCAN+rVV10, in a triple-zeta basis, in our DFT code, 7 runs (2 to 16 atoms): 3 to 38 s each on 8 vCPUs (AMD EPYC, Intel Xeon).", "CCSD(T) of a molecule or a capped cluster in a triple-zeta basis, with MP2 in a quadruple-zeta one, in our DFT code, 2 runs (2 to 8 atoms): 3 to 16 s each on 8 vCPUs (AMD EPYC).", "CCSD(T) of a molecule or a capped cluster in a triple-zeta basis, with MP2 in a quadruple-zeta one, in our DFT code (8 atoms): 25 s on 16 vCPUs (AMD EPYC).", "CCSD(T) of a molecule or a capped cluster in a triple-zeta basis, with MP2 in a quadruple-zeta one, in our DFT code, 4 runs (14 to 16 atoms): 41 to 58 s each on 32 vCPUs (AMD EPYC)."]}